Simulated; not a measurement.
{"material": "amorphous Al₁O₁.₂₉N₀.₁₄ on 4H-SiC", "family": "amorphous insulators on GaN and silicon carbide", "design": {"channel": "4H-SiC", "host": "Al", "guest": "Al", "share": 0.2, "nitrogen": 0.1}, "what": "one periodic stack of amorphous Al₁O₁.₂₉N₀.₁₄ and 4H-SiC(0001), with two interfaces", "formula": "Al48C120H24N8O72Si120", "method": "Quenched from the melt with the learned potential PET-MAD, and partly relaxed in r²SCAN with the channel's inner planes held. The barriers use this stack's line-up, HSE06 edges for the channel, and dielectric-dependent PBE0 edges for the vibrating glass. The channel is two mirrored halves, whose backs are capped with hydrogen and face each other across a gap.", "check_against_measurements": {"summary": "Barriers for holes were compared with 18 photoemission values from three groups, mostly of simple oxides on GaN. A change of insulator within one group's values was 0.63 eV off, against 1.03 eV for predicting no change, but among the metal oxides alone it was hardly better than predicting no change. Barriers for electrons failed the same check (1.6 eV off, no better than no change), and oxynitrides, the interface's own dipole and the other properties are unchecked.", "properties": {"barrier for holes": {"bar": "missed, with an error in a change of 0.63 eV, where 0.5 was allowed and predicting no change gives 1.03", "least_change_taken_as_resolved": "0.65 eV"}}, "failed": {"barrier for electrons": "an error in a change of 1.63 eV, against a bar of 0.50 and 1.60 for predicting no change"}}, "known_limit": "Against 12 measured cases on GaN and SiC, ten of this method's conduction edges were within about 0.8 eV, as often high as low. MgO's was about 3 eV too low, and that of an oxide of Al and Ti 1.5 eV too high. So a change in the barrier for electrons between insulators was no better than predicting none.", "caveats": ["By our own rule, a cell is partly crystallised if its cations' strongest Bragg peak is over half a perfect crystal's. Glassy ones have 0.15 to 0.4 of it, and some lie between.", "The hybrid's gaps of these glasses can miss those of real films by about 2 eV either way. Silica's is 9.9 eV against a measured 8.9 (Afanas'ev and Stesmans, 2000), and MgO's barriers on GaN are 2.3 eV for holes and 0.1 for electrons, against a measured 1.2 and 2.8 (Supardan and colleagues, 2019)."], "against_photoemission": "This very pair wasn't compared. In the check's Al₂O₃ on 4H-SiC, the insulator's conduction edge over the channel's valence edge is 0.82 eV below one group's measured value, and the barrier for holes is 0.71 eV above one group's measured value. Nitrogen moves the valence edge, and this design may miss by another amount.", "quench_ps": 13.8, "partly_crystallised": false, "strongest_bragg_peak_of_the_cations": 0.264, "barriers_ev": {"electrons": 0.608, "holes": 2.734}, "r2scan_gap_at_one_k_point_ev": 1.501, "largest_force_left_ev_angstrom": 0.064, "structure_from_learned_potential": {"lattice_angstrom": [[9.228, 5.328, 0.0], [-9.228, 5.328, 0.0], [0.0, 0.0, 44.813]], "sites_fractional": [["Si", 0.0, 0.5028, 0.6132], ["Si", 0.1672, 0.8354, 0.6116], ["Si", 0.9976, 0.0055, 0.6146], ["Si", 0.173, 0.336, 0.61], ["Si", 0.3284, 0.6613, 0.6131], ["Si", 0.3339, 0.1664, 0.6121], ["Si", 0.5017, 0.5045, 0.6131], ["Si", 0.6616, 0.8314, 0.6112], ["Si", 0.4959, 0.9943, 0.6108], ["Si", 0.6686, 0.3384, 0.612], ["Si", 0.8327, 0.6718, 0.6138], ["Si", 0.8274, 0.1698, 0.6099], ["C", 0.1648, 0.6675, 0.5979], ["C", 0.3334, 0.001, 0.5975], ["C", 0.1659, 0.1654, 0.5981], ["C", 0.3354, 0.5011, 0.5967], ["C", 0.4963, 0.83, 0.5972], ["C", 0.4994, 0.3352, 0.5988], ["C", 0.6676, 0.6689, 0.5975], ["C", 0.8313, 0.0018, 0.5988], ["C", 0.6611, 0.1671, 0.5971], ["C", 0.8351, 0.5051, 0.5985], ["C", 0.9997, 0.8387, 0.5992], ["C", 0.0009, 0.3351, 0.5982], ["Si", 0.1661, 0.6666, 0.5559], ["Si", 0.3334, 0.0002, 0.5553], ["Si", 0.1663, 0.1658, 0.5556], ["Si", 0.3342, 0.5006, 0.5553], ["Si", 0.4989, 0.8321, 0.5554], ["Si", 0.4998, 0.3338, 0.556], ["Si", 0.6668, 0.6667, 0.5557], ["Si", 0.8334, 0.9999, 0.5558], ["Si", 0.6653, 0.1667, 0.5551], ["Si", 0.8341, 0.5016, 0.5561], ["Si", 0.9995, 0.8343, 0.5563], ["Si", 0.0004, 0.3342, 0.5556], ["C", 0.1667, 0.5, 0.5414], ["C", 0.3333, 0.8333, 0.5414], ["C", 0.1667, 1.0, 0.5414], ["C", 0.3333, 0.3333, 0.5414], ["C", 0.5, 0.6667, 0.5414], ["C", 0.5, 0.1667, 0.5414], ["C", 0.6667, 0.5, 0.5414], ["C", 0.8333, 0.8333, 0.5414], ["C", 0.6667, 1.0, 0.5414], ["C", 0.8333, 0.3333, 0.5414], ["C", 0.0, 0.6667, 0.5414], ["C", 0.0, 0.1667, 0.5414], ["Si", 0.1667, 0.5, 0.4992], ["Si", 0.3333, 0.8333, 0.4992], ["Si", 0.1667, 1.0, 0.4992], ["Si", 0.3333, 0.3333, 0.4992], ["Si", 0.5, 0.6667, 0.4992], ["Si", 0.5, 0.1667, 0.4992], ["Si", 0.6667, 0.5, 0.4992], ["Si", 0.8333, 0.8333, 0.4992], ["Si", 0.6667, 1.0, 0.4992], ["Si", 0.8333, 0.3333, 0.4992], ["Si", 0.0, 0.6667, 0.4992], ["Si", 0.0, 0.1667, 0.4992], ["C", 0.1667, 0.6667, 0.4851], ["C", 0.3333, 0.0, 0.4851], ["C", 0.1667, 0.1667, 0.4851], ["C", 0.3333, 0.5, 0.4851], ["C", 0.5, 0.8333, 0.4851], ["C", 0.5, 0.3333, 0.4851], ["C", 0.6667, 0.6667, 0.4851], ["C", 0.8333, 0.0, 0.4851], ["C", 0.6667, 0.1667, 0.4851], ["C", 0.8333, 0.5, 0.4851], ["C", 0.0, 0.8333, 0.4851], ["C", 0.0, 0.3333, 0.4851], ["Si", 0.1667, 0.6667, 0.443], ["Si", 0.3333, 0.0, 0.443], ["Si", 0.1667, 0.1667, 0.443], ["Si", 0.3333, 0.5, 0.443], ["Si", 0.5, 0.8333, 0.443], ["Si", 0.5, 0.3333, 0.443], ["Si", 0.6667, 0.6667, 0.443], ["Si", 0.8333, 0.0, 0.443], ["Si", 0.6667, 0.1667, 0.443], ["Si", 0.8333, 0.5, 0.443], ["Si", 0.0, 0.8333, 0.443], ["Si", 0.0, 0.3333, 0.443], ["C", 1.0, 0.5, 0.429], ["C", 0.1667, 0.8333, 0.429], ["C", 0.0, 0.0, 0.429], ["C", 0.1667, 0.3333, 0.429], ["C", 0.3333, 0.6667, 0.429], ["C", 0.3333, 0.1667, 0.429], ["C", 0.5, 0.5, 0.429], ["C", 0.6667, 0.8333, 0.429], ["C", 0.5, 1.0, 0.429], ["C", 0.6667, 0.3333, 0.429], ["C", 0.8333, 0.6667, 0.429], ["C", 0.8333, 0.1667, 0.429], ["Si", 1.0, 0.5, 0.3868], ["Si", 0.1667, 0.8333, 0.3868], ["Si", 0.0, 0.0, 0.3868], ["Si", 0.1667, 0.3333, 0.3868], ["Si", 0.3333, 0.6667, 0.3868], ["Si", 0.3333, 0.1667, 0.3868], ["Si", 0.5, 0.5, 0.3868], ["Si", 0.6667, 0.8333, 0.3868], ["Si", 0.5, 1.0, 0.3868], ["Si", 0.6667, 0.3333, 0.3868], ["Si", 0.8333, 0.6667, 0.3868], ["Si", 0.8333, 0.1667, 0.3868], ["C", 0.1667, 0.6667, 0.3727], ["C", 0.3333, 0.0, 0.3727], ["C", 0.1667, 0.1667, 0.3727], ["C", 0.3333, 0.5, 0.3727], ["C", 0.5, 0.8333, 0.3727], ["C", 0.5, 0.3333, 0.3727], ["C", 0.6667, 0.6667, 0.3727], ["C", 0.8333, 0.0, 0.3727], ["C", 0.6667, 0.1667, 0.3727], ["C", 0.8333, 0.5, 0.3727], ["C", 0.0, 0.8333, 0.3727], ["C", 0.0, 0.3333, 0.3727], ["H", 0.1667, 0.6667, 0.3488], ["H", 0.3333, 0.0, 0.3488], ["H", 0.1667, 0.1667, 0.3488], ["H", 0.3333, 0.5, 0.3488], ["H", 0.5, 0.8333, 0.3488], ["H", 0.5, 0.3333, 0.3488], ["H", 0.6667, 0.6667, 0.3488], ["H", 0.8333, 0.0, 0.3488], ["H", 0.6667, 0.1667, 0.3488], ["H", 0.8333, 0.5, 0.3488], ["H", 0.0, 0.8333, 0.3488], ["H", 0.0, 0.3333, 0.3488], ["Si", 0.0037, 0.5029, 0.0001], ["Si", 0.1683, 0.8372, 0.0015], ["Si", 0.002, 0.0057, 0.0005], ["Si", 0.1699, 0.3354, 0.9979], ["Si", 0.3365, 0.6678, 0.9994], ["Si", 0.336, 0.1705, 0.0006], ["Si", 0.5041, 0.5037, 0.0002], ["Si", 0.6659, 0.8383, 0.9994], ["Si", 0.4986, 0.9974, 0.0015], ["Si", 0.67, 0.3425, 0.0002], ["Si", 0.8391, 0.6736, 0.0015], ["Si", 0.8329, 0.1717, 0.9995], ["C", 0.1699, 0.67, 0.0133], ["C", 0.3347, 0.0022, 0.0147], ["C", 0.1693, 0.1698, 0.014], ["C", 0.3369, 0.5022, 0.0134], ["C", 0.5005, 0.8343, 0.0151], ["C", 0.5028, 0.3377, 0.014], ["C", 0.67, 0.6714, 0.0132], ["C", 0.8334, 0.0043, 0.0133], ["C", 0.6649, 0.1705, 0.0131], ["C", 0.8369, 0.5053, 0.0145], ["C", 0.0028, 0.8376, 0.0148], ["C", 0.0023, 0.3352, 0.0134], ["Si", 0.1674, 0.6671, 0.056], ["Si", 0.3334, 0.0002, 0.0567], ["Si", 0.167, 0.1676, 0.056], ["Si", 0.3338, 0.5001, 0.0558], ["Si", 0.5, 0.8332, 0.0566], ["Si", 0.5003, 0.3341, 0.0563], ["Si", 0.6669, 0.6675, 0.0561], ["Si", 0.8333, 0.0011, 0.0558], ["Si", 0.6664, 0.1675, 0.056], ["Si", 0.8339, 0.5008, 0.0565], ["Si", 0.0005, 0.8339, 0.0568], ["Si", 0.0007, 0.3333, 0.0557], ["C", 0.1667, 0.5, 0.0701], ["C", 0.3333, 0.8333, 0.0701], ["C", 0.1667, 1.0, 0.0701], ["C", 0.3333, 0.3333, 0.0701], ["C", 0.5, 0.6667, 0.0701], ["C", 0.5, 0.1667, 0.0701], ["C", 0.6667, 0.5, 0.0701], ["C", 0.8333, 0.8333, 0.0701], ["C", 0.6667, 1.0, 0.0701], ["C", 0.8333, 0.3333, 0.0701], ["C", 0.0, 0.6667, 0.0701], ["C", 0.0, 0.1667, 0.0701], ["Si", 0.1667, 0.5, 0.1124], ["Si", 0.3333, 0.8333, 0.1124], ["Si", 0.1667, 1.0, 0.1124], ["Si", 0.3333, 0.3333, 0.1124], ["Si", 0.5, 0.6667, 0.1124], ["Si", 0.5, 0.1667, 0.1124], ["Si", 0.6667, 0.5, 0.1124], ["Si", 0.8333, 0.8333, 0.1124], ["Si", 0.6667, 1.0, 0.1124], ["Si", 0.8333, 0.3333, 0.1124], ["Si", 0.0, 0.6667, 0.1124], ["Si", 0.0, 0.1667, 0.1124], ["C", 0.1667, 0.6667, 0.1264], ["C", 0.3333, 0.0, 0.1264], ["C", 0.1667, 0.1667, 0.1264], ["C", 0.3333, 0.5, 0.1264], ["C", 0.5, 0.8333, 0.1264], ["C", 0.5, 0.3333, 0.1264], ["C", 0.6667, 0.6667, 0.1264], ["C", 0.8333, 0.0, 0.1264], ["C", 0.6667, 0.1667, 0.1264], ["C", 0.8333, 0.5, 0.1264], ["C", 0.0, 0.8333, 0.1264], ["C", 0.0, 0.3333, 0.1264], ["Si", 0.1667, 0.6667, 0.1686], ["Si", 0.3333, 0.0, 0.1686], ["Si", 0.1667, 0.1667, 0.1686], ["Si", 0.3333, 0.5, 0.1686], ["Si", 0.5, 0.8333, 0.1686], ["Si", 0.5, 0.3333, 0.1686], ["Si", 0.6667, 0.6667, 0.1686], ["Si", 0.8333, 0.0, 0.1686], ["Si", 0.6667, 0.1667, 0.1686], ["Si", 0.8333, 0.5, 0.1686], ["Si", 0.0, 0.8333, 0.1686], ["Si", 0.0, 0.3333, 0.1686], ["C", 1.0, 0.5, 0.1825], ["C", 0.1667, 0.8333, 0.1825], ["C", 0.0, 0.0, 0.1825], ["C", 0.1667, 0.3333, 0.1825], ["C", 0.3333, 0.6667, 0.1825], ["C", 0.3333, 0.1667, 0.1825], ["C", 0.5, 0.5, 0.1825], ["C", 0.6667, 0.8333, 0.1825], ["C", 0.5, 1.0, 0.1825], ["C", 0.6667, 0.3333, 0.1825], ["C", 0.8333, 0.6667, 0.1825], ["C", 0.8333, 0.1667, 0.1825], ["Si", 1.0, 0.5, 0.2247], ["Si", 0.1667, 0.8333, 0.2247], ["Si", 0.0, 0.0, 0.2247], ["Si", 0.1667, 0.3333, 0.2247], ["Si", 0.3333, 0.6667, 0.2247], ["Si", 0.3333, 0.1667, 0.2247], ["Si", 0.5, 0.5, 0.2247], ["Si", 0.6667, 0.8333, 0.2247], ["Si", 0.5, 1.0, 0.2247], ["Si", 0.6667, 0.3333, 0.2247], ["Si", 0.8333, 0.6667, 0.2247], ["Si", 0.8333, 0.1667, 0.2247], ["C", 0.1667, 0.6667, 0.2388], ["C", 0.3333, 0.0, 0.2388], ["C", 0.1667, 0.1667, 0.2388], ["C", 0.3333, 0.5, 0.2388], ["C", 0.5, 0.8333, 0.2388], ["C", 0.5, 0.3333, 0.2388], ["C", 0.6667, 0.6667, 0.2388], ["C", 0.8333, 0.0, 0.2388], ["C", 0.6667, 0.1667, 0.2388], ["C", 0.8333, 0.5, 0.2388], ["C", 0.0, 0.8333, 0.2388], ["C", 0.0, 0.3333, 0.2388], ["H", 0.1667, 0.6667, 0.2627], ["H", 0.3333, 0.0, 0.2627], ["H", 0.1667, 0.1667, 0.2627], ["H", 0.3333, 0.5, 0.2627], ["H", 0.5, 0.8333, 0.2627], ["H", 0.5, 0.3333, 0.2627], ["H", 0.6667, 0.6667, 0.2627], ["H", 0.8333, 0.0, 0.2627], ["H", 0.6667, 0.1667, 0.2627], ["H", 0.8333, 0.5, 0.2627], ["H", 0.0, 0.8333, 0.2627], ["H", 0.0, 0.3333, 0.2627], ["Al", 0.3558, 0.428, 0.9393], ["Al", 0.47, 0.8022, 0.6685], ["O", 0.5621, 0.6225, 0.7533], ["O", 0.5183, 0.5193, 0.649], ["O", 0.9209, 0.3141, 0.9168], ["O", 0.9712, 0.7073, 0.7004], ["O", 0.2489, 0.614, 0.8529], ["O", 0.207, 0.2272, 0.7072], ["O", 0.8069, 0.9728, 0.9172], ["O", 0.8308, 0.451, 0.7962], ["Al", 0.3414, 0.0115, 0.949], ["Al", 0.008, 0.8525, 0.9471], ["O", 0.7034, 0.6177, 0.8174], ["Al", 0.4917, 0.8203, 0.9445], ["O", 0.9522, 0.8296, 0.8085], ["O", 0.2162, 0.3825, 0.7579], ["Al", 0.9565, 0.9992, 0.8938], ["O", 0.0512, 0.9065, 0.9095], ["O", 0.688, 0.3457, 0.6481], ["O", 0.3436, 0.993, 0.9109], ["O", 0.1872, 0.9755, 0.6949], ["Al", 0.1496, 0.7052, 0.8429], ["O", 0.4994, 0.0965, 0.857], ["N", 0.2652, 0.4721, 0.9072], ["O", 0.7578, 0.37, 0.7012], ["O", 0.7518, 0.0894, 0.6973], ["O", 0.5754, 0.2144, 0.8079], ["Al", 0.1213, 0.3324, 0.7207], ["O", 0.6564, 0.4404, 0.869], ["O", 0.6442, 0.8229, 0.6482], ["O", 0.6836, 0.5796, 0.701], ["Al", 0.6972, 0.2205, 0.6743], ["O", 0.1729, 0.853, 0.6484], ["O", 0.1049, 0.1503, 0.801], ["O", 0.4569, 0.9292, 0.7964], ["N", 0.495, 0.8117, 0.9016], ["O", 0.6916, 0.378, 0.9632], ["Al", 0.2223, 0.4742, 0.8287], ["O", 0.3938, 0.1503, 0.7415], ["N", 0.8352, 0.6871, 0.6526], ["Al", 0.2063, 0.9636, 0.8847], ["Al", 0.3638, 0.6302, 0.8837], ["O", 0.637, 0.1131, 0.912], ["O", 0.362, 0.8418, 0.6953], ["O", 0.0225, 0.2869, 0.6866], ["O", 0.6758, 0.8591, 0.8125], ["Al", 0.2399, 0.2901, 0.886], ["O", 0.4954, 0.5875, 0.8632], ["O", 0.616, 0.3958, 0.7519], ["Al", 0.0538, 0.262, 0.7806], ["O", 0.1928, 0.3387, 0.647], ["O", 0.6521, 0.6359, 0.9135], ["O", 0.3205, 0.1538, 0.6492], ["Al", 0.7938, 0.8165, 0.8291], ["O", 0.5157, 0.1402, 0.6901], ["Al", 0.5657, 0.2422, 0.7239], ["Al", 0.7758, 0.1199, 0.7355], ["O", 0.5196, 0.5009, 0.9624], ["Al", 0.895, 0.1167, 0.6722], ["Al", 0.2949, 0.7862, 0.7771], ["Al", 0.0971, 0.9836, 0.7911], ["O", 0.9974, 0.9902, 0.9647], ["O", 0.4497, 0.332, 0.8331], ["Al", 0.6438, 0.6688, 0.6704], ["O", 0.7925, 0.3258, 0.8522], ["O", 0.3799, 0.5286, 0.8057], ["N", 0.1859, 0.3402, 0.9607], ["Al", 0.5995, 0.2851, 0.8453], ["Al", 0.8477, 0.3894, 0.9423], ["N", 0.3192, 0.6443, 0.6505], ["Al", 0.6811, 0.8131, 0.8956], ["Al", 0.0223, 0.778, 0.7364], ["O", 0.0582, 0.3891, 0.8087], ["O", 0.3485, 0.6747, 0.9631], ["O", 0.1612, 0.7164, 0.8043], ["Al", 0.1527, 0.4792, 0.6669], ["O", 0.8041, 0.1682, 0.6464], ["O", 0.8174, 0.1849, 0.9634], ["Al", 0.8372, 0.4812, 0.8765], ["Al", 0.3479, 0.9867, 0.6746], ["O", 0.3503, 0.1631, 0.9645], ["O", 0.1686, 0.8593, 0.9634], ["Al", 0.6742, 0.3101, 0.7767], ["Al", 0.188, 0.186, 0.6674], ["Al", 0.23, 0.0909, 0.7261], ["O", 0.2647, 0.0495, 0.8109], ["O", 0.8584, 0.6695, 0.7578], ["Al", 0.0225, 0.8422, 0.6698], ["O", 0.9753, 0.6147, 0.8565], ["N", 0.0013, 0.0239, 0.6559], ["Al", 0.5182, 0.5217, 0.8271], ["O", 0.2177, 0.3325, 0.8485], ["O", 0.412, 0.3467, 0.9078], ["Al", 0.559, 0.777, 0.7363], ["O", 0.5608, 0.7489, 0.6978], ["O", 0.6444, 0.8397, 0.9636], ["N", 0.3765, 0.7071, 0.753], ["O", 0.6807, 0.946, 0.7533], ["Al", 0.0946, 0.3435, 0.9262], ["O", 0.6736, 0.1944, 0.7489], ["O", 0.8145, 0.4985, 0.9164], ["O", 0.2145, 0.1169, 0.8679], ["Al", 0.2548, 0.199, 0.8303], ["Al", 0.8722, 0.3301, 0.8176], ["Al", 0.7906, 0.1237, 0.9255], ["Al", 0.4928, 0.9952, 0.8903], ["Al", 0.7011, 0.5431, 0.9417], ["O", 0.2521, 0.8707, 0.8598], ["Al", 0.8607, 0.6361, 0.7975], ["O", 0.472, 0.9696, 0.9639], ["O", 0.4806, 0.9701, 0.6477], ["Al", 0.6831, 0.5702, 0.7395], ["Al", 0.8103, 0.5372, 0.681], ["Al", 0.4217, 0.0409, 0.8197], ["O", 0.8501, 0.6876, 0.9629], ["Al", 0.5507, 0.4938, 0.8879], ["O", 0.1867, 0.5217, 0.7071], ["O", 0.0879, 0.9616, 0.7517], ["N", 0.8251, 0.8687, 0.8675], ["O", 0.9623, 0.2157, 0.7458], ["Al", 0.2631, 0.701, 0.7205], ["O", 0.0073, 0.4964, 0.6499], ["O", 0.1734, 0.763, 0.7457], ["O", 0.8042, 0.1633, 0.7989], ["Al", 0.3769, 0.5454, 0.7661], ["O", 0.9969, 0.5019, 0.9641], ["O", 0.07, 0.1855, 0.9041], ["Al", 0.6551, 0.9809, 0.7921]]}, "structure_after_r2scan": {"lattice_angstrom": [[9.228, 5.328, 0.0], [-9.228, 5.328, 0.0], [0.0, 0.0, 44.813]], "sites_fractional": [["Si", 0.9996, 0.4994, 0.6128], ["Si", 0.1668, 0.8326, 0.6111], ["Si", 0.9967, 0.0019, 0.6141], ["Si", 0.1722, 0.3333, 0.6095], ["Si", 0.3276, 0.6584, 0.6127], ["Si", 0.3326, 0.1642, 0.6119], ["Si", 0.501, 0.5015, 0.6125], ["Si", 0.6609, 0.8289, 0.6107], ["Si", 0.4949, 0.9914, 0.6105], ["Si", 0.668, 0.3358, 0.6117], ["Si", 0.8321, 0.6683, 0.6133], ["Si", 0.8267, 0.1671, 0.6095], ["C", 0.1642, 0.6652, 0.5977], ["C", 0.3328, 0.999, 0.5974], ["C", 0.1649, 0.1631, 0.5978], ["C", 0.3346, 0.4986, 0.5964], ["C", 0.496, 0.8279, 0.5969], ["C", 0.4989, 0.3324, 0.5986], ["C", 0.6672, 0.6667, 0.5972], ["C", 0.8304, 0.9993, 0.5986], ["C", 0.6603, 0.1648, 0.5971], ["C", 0.8344, 0.5019, 0.5983], ["C", 0.9992, 0.8357, 0.5989], ["C", 0.0002, 0.3322, 0.5979], ["Si", 0.166, 0.6662, 0.5557], ["Si", 0.3334, 1.0, 0.5553], ["Si", 0.1661, 0.1654, 0.5555], ["Si", 0.3342, 0.5002, 0.5552], ["Si", 0.4988, 0.8316, 0.5553], ["Si", 0.4996, 0.3332, 0.556], ["Si", 0.6667, 0.6664, 0.5555], ["Si", 0.8332, 0.9994, 0.5557], ["Si", 0.6649, 0.1662, 0.5551], ["Si", 0.834, 0.5011, 0.5559], ["Si", 0.9995, 0.8339, 0.5561], ["Si", 0.0003, 0.3337, 0.5555], ["C", 0.1667, 0.5, 0.5414], ["C", 0.3333, 0.8333, 0.5414], ["C", 0.1667, 1.0, 0.5414], ["C", 0.3333, 0.3333, 0.5414], ["C", 0.5, 0.6667, 0.5414], ["C", 0.5, 0.1667, 0.5414], ["C", 0.6667, 0.5, 0.5414], ["C", 0.8333, 0.8333, 0.5414], ["C", 0.6667, 1.0, 0.5414], ["C", 0.8333, 0.3333, 0.5414], ["C", 0.0, 0.6667, 0.5414], ["C", 0.0, 0.1667, 0.5414], ["Si", 0.1667, 0.5, 0.4992], ["Si", 0.3333, 0.8333, 0.4992], ["Si", 0.1667, 1.0, 0.4992], ["Si", 0.3333, 0.3333, 0.4992], ["Si", 0.5, 0.6667, 0.4992], ["Si", 0.5, 0.1667, 0.4992], ["Si", 0.6667, 0.5, 0.4992], ["Si", 0.8333, 0.8333, 0.4992], ["Si", 0.6667, 1.0, 0.4992], ["Si", 0.8333, 0.3333, 0.4992], ["Si", 0.0, 0.6667, 0.4992], ["Si", 0.0, 0.1667, 0.4992], ["C", 0.1667, 0.6667, 0.4851], ["C", 0.3333, 0.0, 0.4851], ["C", 0.1667, 0.1667, 0.4851], ["C", 0.3333, 0.5, 0.4851], ["C", 0.5, 0.8333, 0.4851], ["C", 0.5, 0.3333, 0.4851], ["C", 0.6667, 0.6667, 0.4851], ["C", 0.8333, 0.0, 0.4851], ["C", 0.6667, 0.1667, 0.4851], ["C", 0.8333, 0.5, 0.4851], ["C", 0.0, 0.8333, 0.4851], ["C", 0.0, 0.3333, 0.4851], ["Si", 0.1667, 0.6667, 0.443], ["Si", 0.3333, 0.0, 0.443], ["Si", 0.1667, 0.1667, 0.443], ["Si", 0.3333, 0.5, 0.443], ["Si", 0.5, 0.8333, 0.443], ["Si", 0.5, 0.3333, 0.443], ["Si", 0.6667, 0.6667, 0.443], ["Si", 0.8333, 0.0, 0.443], ["Si", 0.6667, 0.1667, 0.443], ["Si", 0.8333, 0.5, 0.443], ["Si", 0.0, 0.8333, 0.443], ["Si", 0.0, 0.3333, 0.443], ["C", 1.0, 0.5, 0.429], ["C", 0.1667, 0.8333, 0.429], ["C", 0.0, 0.0, 0.429], ["C", 0.1667, 0.3333, 0.429], ["C", 0.3333, 0.6667, 0.429], ["C", 0.3333, 0.1667, 0.429], ["C", 0.5, 0.5, 0.429], ["C", 0.6667, 0.8333, 0.429], ["C", 0.5, 1.0, 0.429], ["C", 0.6667, 0.3333, 0.429], ["C", 0.8333, 0.6667, 0.429], ["C", 0.8333, 0.1667, 0.429], ["Si", 1.0, 0.5, 0.3868], ["Si", 0.1667, 0.8333, 0.3868], ["Si", 0.0, 0.0, 0.3868], ["Si", 0.1667, 0.3333, 0.3868], ["Si", 0.3333, 0.6667, 0.3868], ["Si", 0.3333, 0.1667, 0.3868], ["Si", 0.5, 0.5, 0.3868], ["Si", 0.6667, 0.8333, 0.3868], ["Si", 0.5, 1.0, 0.3868], ["Si", 0.6667, 0.3333, 0.3868], ["Si", 0.8333, 0.6667, 0.3868], ["Si", 0.8333, 0.1667, 0.3868], ["C", 0.1667, 0.6667, 0.3727], ["C", 0.3333, 0.0, 0.3727], ["C", 0.1667, 0.1667, 0.3727], ["C", 0.3333, 0.5, 0.3727], ["C", 0.5, 0.8333, 0.3727], ["C", 0.5, 0.3333, 0.3727], ["C", 0.6667, 0.6667, 0.3727], ["C", 0.8333, 0.0, 0.3727], ["C", 0.6667, 0.1667, 0.3727], ["C", 0.8333, 0.5, 0.3727], ["C", 0.0, 0.8333, 0.3727], ["C", 0.0, 0.3333, 0.3727], ["H", 0.1667, 0.6667, 0.3488], ["H", 0.3333, 0.0, 0.3488], ["H", 0.1667, 0.1667, 0.3488], ["H", 0.3333, 0.5, 0.3488], ["H", 0.5, 0.8333, 0.3488], ["H", 0.5, 0.3333, 0.3488], ["H", 0.6667, 0.6667, 0.3488], ["H", 0.8333, 0.0, 0.3488], ["H", 0.6667, 0.1667, 0.3488], ["H", 0.8333, 0.5, 0.3488], ["H", 0.0, 0.8333, 0.3488], ["H", 0.0, 0.3333, 0.3488], ["Si", 0.0019, 0.5002, 0.9999], ["Si", 0.1672, 0.8345, 0.0015], ["Si", 0.0006, 0.0026, 0.0002], ["Si", 0.1686, 0.332, 0.9974], ["Si", 0.3345, 0.6654, 0.9991], ["Si", 0.3347, 0.1676, 0.0004], ["Si", 0.5024, 0.5004, 0.9998], ["Si", 0.6643, 0.8351, 0.9991], ["Si", 0.498, 0.9947, 0.0013], ["Si", 0.6684, 0.3388, 0.0004], ["Si", 0.8373, 0.6701, 0.0014], ["Si", 0.8314, 0.1691, 0.9993], ["C", 0.1682, 0.6675, 0.0132], ["C", 0.3341, 0.9998, 0.0146], ["C", 0.168, 0.167, 0.0138], ["C", 0.3352, 0.4998, 0.0131], ["C", 0.4994, 0.8318, 0.015], ["C", 0.5011, 0.3349, 0.014], ["C", 0.6687, 0.6687, 0.0129], ["C", 0.8323, 0.002, 0.0129], ["C", 0.6639, 0.1677, 0.0131], ["C", 0.8356, 0.5027, 0.0145], ["C", 0.0013, 0.8348, 0.0146], ["C", 0.001, 0.3327, 0.0132], ["Si", 0.1671, 0.6666, 0.0559], ["Si", 0.3333, 0.9997, 0.0566], ["Si", 0.1668, 0.167, 0.0558], ["Si", 0.3337, 0.4997, 0.0556], ["Si", 0.4998, 0.8328, 0.0565], ["Si", 0.4999, 0.3336, 0.0562], ["Si", 0.6666, 0.6669, 0.0559], ["Si", 0.8331, 0.0008, 0.0557], ["Si", 0.666, 0.1668, 0.056], ["Si", 0.8338, 0.5005, 0.0564], ["Si", 0.0002, 0.8334, 0.0566], ["Si", 0.0005, 0.3328, 0.0555], ["C", 0.1667, 0.5, 0.0701], ["C", 0.3333, 0.8333, 0.0701], ["C", 0.1667, 1.0, 0.0701], ["C", 0.3333, 0.3333, 0.0701], ["C", 0.5, 0.6667, 0.0701], ["C", 0.5, 0.1667, 0.0701], ["C", 0.6667, 0.5, 0.0701], ["C", 0.8333, 0.8333, 0.0701], ["C", 0.6667, 1.0, 0.0701], ["C", 0.8333, 0.3333, 0.0701], ["C", 0.0, 0.6667, 0.0701], ["C", 0.0, 0.1667, 0.0701], ["Si", 0.1667, 0.5, 0.1124], ["Si", 0.3333, 0.8333, 0.1124], ["Si", 0.1667, 1.0, 0.1124], ["Si", 0.3333, 0.3333, 0.1124], ["Si", 0.5, 0.6667, 0.1124], ["Si", 0.5, 0.1667, 0.1124], ["Si", 0.6667, 0.5, 0.1124], ["Si", 0.8333, 0.8333, 0.1124], ["Si", 0.6667, 1.0, 0.1124], ["Si", 0.8333, 0.3333, 0.1124], ["Si", 0.0, 0.6667, 0.1124], ["Si", 0.0, 0.1667, 0.1124], ["C", 0.1667, 0.6667, 0.1264], ["C", 0.3333, 0.0, 0.1264], ["C", 0.1667, 0.1667, 0.1264], ["C", 0.3333, 0.5, 0.1264], ["C", 0.5, 0.8333, 0.1264], ["C", 0.5, 0.3333, 0.1264], ["C", 0.6667, 0.6667, 0.1264], ["C", 0.8333, 0.0, 0.1264], ["C", 0.6667, 0.1667, 0.1264], ["C", 0.8333, 0.5, 0.1264], ["C", 0.0, 0.8333, 0.1264], ["C", 0.0, 0.3333, 0.1264], ["Si", 0.1667, 0.6667, 0.1686], ["Si", 0.3333, 0.0, 0.1686], ["Si", 0.1667, 0.1667, 0.1686], ["Si", 0.3333, 0.5, 0.1686], ["Si", 0.5, 0.8333, 0.1686], ["Si", 0.5, 0.3333, 0.1686], ["Si", 0.6667, 0.6667, 0.1686], ["Si", 0.8333, 0.0, 0.1686], ["Si", 0.6667, 0.1667, 0.1686], ["Si", 0.8333, 0.5, 0.1686], ["Si", 0.0, 0.8333, 0.1686], ["Si", 0.0, 0.3333, 0.1686], ["C", 1.0, 0.5, 0.1825], ["C", 0.1667, 0.8333, 0.1825], ["C", 0.0, 0.0, 0.1825], ["C", 0.1667, 0.3333, 0.1825], ["C", 0.3333, 0.6667, 0.1825], ["C", 0.3333, 0.1667, 0.1825], ["C", 0.5, 0.5, 0.1825], ["C", 0.6667, 0.8333, 0.1825], ["C", 0.5, 1.0, 0.1825], ["C", 0.6667, 0.3333, 0.1825], ["C", 0.8333, 0.6667, 0.1825], ["C", 0.8333, 0.1667, 0.1825], ["Si", 1.0, 0.5, 0.2247], ["Si", 0.1667, 0.8333, 0.2247], ["Si", 0.0, 0.0, 0.2247], ["Si", 0.1667, 0.3333, 0.2247], ["Si", 0.3333, 0.6667, 0.2247], ["Si", 0.3333, 0.1667, 0.2247], ["Si", 0.5, 0.5, 0.2247], ["Si", 0.6667, 0.8333, 0.2247], ["Si", 0.5, 1.0, 0.2247], ["Si", 0.6667, 0.3333, 0.2247], ["Si", 0.8333, 0.6667, 0.2247], ["Si", 0.8333, 0.1667, 0.2247], ["C", 0.1667, 0.6667, 0.2388], ["C", 0.3333, 0.0, 0.2388], ["C", 0.1667, 0.1667, 0.2388], ["C", 0.3333, 0.5, 0.2388], ["C", 0.5, 0.8333, 0.2388], ["C", 0.5, 0.3333, 0.2388], ["C", 0.6667, 0.6667, 0.2388], ["C", 0.8333, 0.0, 0.2388], ["C", 0.6667, 0.1667, 0.2388], ["C", 0.8333, 0.5, 0.2388], ["C", 0.0, 0.8333, 0.2388], ["C", 0.0, 0.3333, 0.2388], ["H", 0.1667, 0.6667, 0.2627], ["H", 0.3333, 0.0, 0.2627], ["H", 0.1667, 0.1667, 0.2627], ["H", 0.3333, 0.5, 0.2627], ["H", 0.5, 0.8333, 0.2627], ["H", 0.5, 0.3333, 0.2627], ["H", 0.6667, 0.6667, 0.2627], ["H", 0.8333, 0.0, 0.2627], ["H", 0.6667, 0.1667, 0.2627], ["H", 0.8333, 0.5, 0.2627], ["H", 0.0, 0.8333, 0.2627], ["H", 0.0, 0.3333, 0.2627], ["Al", 0.3544, 0.4112, 0.9388], ["Al", 0.4707, 0.7943, 0.6682], ["O", 0.5585, 0.6032, 0.7521], ["O", 0.5181, 0.5144, 0.6483], ["O", 0.9199, 0.3038, 0.9162], ["O", 0.9702, 0.695, 0.6997], ["O", 0.2523, 0.5972, 0.8524], ["O", 0.2044, 0.2149, 0.7069], ["O", 0.8076, 0.9635, 0.9167], ["O", 0.8326, 0.4373, 0.7956], ["Al", 0.3414, 0.0081, 0.949], ["Al", 0.0063, 0.847, 0.9474], ["O", 0.7015, 0.6016, 0.8167], ["Al", 0.4895, 0.8134, 0.9442], ["O", 0.9515, 0.8118, 0.808], ["O", 0.2081, 0.3667, 0.7578], ["Al", 0.9562, 0.9877, 0.8932], ["O", 0.0488, 0.8951, 0.9097], ["O", 0.6891, 0.3431, 0.648], ["O", 0.3453, 0.987, 0.9112], ["O", 0.1846, 0.962, 0.695], ["Al", 0.151, 0.6873, 0.8438], ["O", 0.4946, 0.0759, 0.8555], ["N", 0.2663, 0.4559, 0.9063], ["O", 0.755, 0.3575, 0.7007], ["O", 0.745, 0.0746, 0.6962], ["O", 0.581, 0.2005, 0.807], ["Al", 0.1172, 0.3184, 0.7205], ["O", 0.6558, 0.4227, 0.8684], ["O", 0.6437, 0.8173, 0.6478], ["O", 0.6819, 0.5671, 0.7], ["Al", 0.6926, 0.2105, 0.6736], ["O", 0.1723, 0.8474, 0.648], ["O", 0.1031, 0.1329, 0.8005], ["O", 0.4624, 0.917, 0.7948], ["N", 0.4943, 0.7971, 0.9011], ["O", 0.6893, 0.3703, 0.9634], ["Al", 0.2233, 0.4577, 0.828], ["O", 0.3911, 0.1391, 0.7413], ["N", 0.8345, 0.6803, 0.6521], ["Al", 0.204, 0.9485, 0.8855], ["Al", 0.3658, 0.615, 0.8831], ["O", 0.6344, 0.096, 0.9107], ["O", 0.3616, 0.831, 0.6954], ["O", 0.0197, 0.2733, 0.6862], ["O", 0.6816, 0.8481, 0.8117], ["Al", 0.2402, 0.2757, 0.8854], ["O", 0.4963, 0.5702, 0.8627], ["O", 0.618, 0.3822, 0.7513], ["Al", 0.039, 0.239, 0.7809], ["O", 0.1913, 0.3354, 0.6465], ["O", 0.6529, 0.6233, 0.913], ["O", 0.316, 0.1501, 0.6489], ["Al", 0.7939, 0.8001, 0.829], ["O", 0.5112, 0.1304, 0.6895], ["Al", 0.5622, 0.2287, 0.7236], ["Al", 0.7721, 0.1038, 0.7343], ["O", 0.5178, 0.4942, 0.962], ["Al", 0.8901, 0.1057, 0.6715], ["Al", 0.2966, 0.7699, 0.777], ["Al", 0.0963, 0.9668, 0.7907], ["O", 0.996, 0.9855, 0.9644], ["O", 0.449, 0.3128, 0.8321], ["Al", 0.6452, 0.6612, 0.6698], ["O", 0.7882, 0.304, 0.8519], ["O", 0.3802, 0.5111, 0.805], ["N", 0.1839, 0.3329, 0.9602], ["Al", 0.5978, 0.2667, 0.8449], ["Al", 0.8456, 0.3762, 0.943], ["N", 0.3179, 0.6394, 0.65], ["Al", 0.6819, 0.8017, 0.8957], ["Al", 0.0231, 0.7637, 0.7358], ["O", 0.0584, 0.3749, 0.8087], ["O", 0.3445, 0.6723, 0.9629], ["O", 0.1699, 0.7061, 0.8053], ["Al", 0.1532, 0.4737, 0.6664], ["O", 0.8029, 0.1637, 0.646], ["O", 0.8137, 0.182, 0.9629], ["Al", 0.8353, 0.4588, 0.8768], ["Al", 0.3442, 0.9737, 0.6746], ["O", 0.3491, 0.16, 0.9642], ["O", 0.1681, 0.8562, 0.9634], ["Al", 0.6772, 0.2975, 0.7758], ["Al", 0.1836, 0.1815, 0.6669], ["Al", 0.2271, 0.079, 0.7258], ["O", 0.264, 0.0313, 0.8107], ["O", 0.8577, 0.6547, 0.7569], ["Al", 0.0208, 0.8318, 0.6697], ["O", 0.9755, 0.5882, 0.8564], ["N", 0.999, 0.0177, 0.6551], ["Al", 0.5166, 0.5026, 0.8265], ["O", 0.2196, 0.3166, 0.8479], ["O", 0.4127, 0.3323, 0.9074], ["Al", 0.5578, 0.76, 0.736], ["O", 0.5609, 0.7378, 0.6973], ["O", 0.6426, 0.835, 0.9633], ["N", 0.3759, 0.6908, 0.7525], ["O", 0.6817, 0.9306, 0.7523], ["Al", 0.0943, 0.3327, 0.9252], ["O", 0.6698, 0.1775, 0.7482], ["O", 0.8094, 0.4816, 0.9162], ["O", 0.2116, 0.0994, 0.8676], ["Al", 0.253, 0.181, 0.8299], ["Al", 0.8738, 0.3169, 0.8176], ["Al", 0.7889, 0.1129, 0.9252], ["Al", 0.4867, 0.9776, 0.8895], ["Al", 0.7024, 0.5336, 0.9417], ["O", 0.2473, 0.8455, 0.8633], ["Al", 0.8573, 0.6203, 0.7965], ["O", 0.4719, 0.9665, 0.9637], ["O", 0.4783, 0.9633, 0.6474], ["Al", 0.683, 0.5553, 0.7384], ["Al", 0.8065, 0.5231, 0.6794], ["Al", 0.4258, 0.029, 0.8174], ["O", 0.8491, 0.6816, 0.9627], ["Al", 0.5533, 0.4793, 0.8877], ["O", 0.1854, 0.5093, 0.7065], ["O", 0.0858, 0.946, 0.7513], ["N", 0.8244, 0.8551, 0.8673], ["O", 0.9578, 0.1972, 0.7446], ["Al", 0.2631, 0.6879, 0.7203], ["O", 0.0068, 0.4907, 0.6495], ["O", 0.1722, 0.7468, 0.7459], ["O", 0.8163, 0.1522, 0.7972], ["Al", 0.3733, 0.5263, 0.7654], ["O", 0.9939, 0.4971, 0.9639], ["O", 0.0694, 0.174, 0.9033], ["Al", 0.6601, 0.9682, 0.7911]]}, "definitions": "The barrier for holes is the channel's valence edge less the insulator's, and that for electrons is the insulator's conduction edge less the channel's. By our own rule, the glass's valence edge passes over one filled level for every 20 anions, which in oxides usually puts it 0.2 to 0.7 eV under the highest, and with nitrogen can put it further. Its conduction edge passes over up to as many empty levels that are spread over fewer than ten atoms.", "run_times": ["r²SCAN and HSE06 on the channel's crystal (8 atoms): 8 s on 16 vCPUs (Intel Xeon).", "melt, quench and vibrations of the glass with PET-MAD, 6 runs (124 atoms): 1,336 to 3,092 s each on 4 vCPUs (AMD EPYC, Intel Xeon).", "r²SCAN relaxation of the glass in the DFT code, 6 runs (124 atoms): 96 to 401 s each on 16 vCPUs (AMD EPYC, Intel Xeon).", "levels of the glass in the DFT code, once with HSE06 and twice with dielectric-dependent PBE0, 6 runs (124 atoms): 102 to 258 s each on 16 vCPUs (AMD EPYC, Intel Xeon).", "melt and quench of the insulator on the channel with PET-MAD, 10 runs (296 atoms): 964 to 4,364 s each on 16 vCPUs (AMD EPYC, Intel Xeon).", "r²SCAN relaxation of the stack in the DFT code, 10 runs (392 atoms): 112 to 339 s each on 16 vCPUs (AMD EPYC, Intel Xeon)."]}